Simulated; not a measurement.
{"formula": "CoAs2O6", "space_group": "P-31m", "property": "lattice thermal conductivity", "of": {"temperature_K": 300}, "method": {"name": "the phonons' Boltzmann equation with three-phonon, four-phonon and isotope scattering but none by spins, and wave-like tunnelling between branches, on forces from r²SCAN+U", "program": "The DFT code, phono3py 4.13 and FourPhonon 1.3, with our own scripts for the force constants", "known_error": "In our test of r²SCAN near 300 K on 44 crystals that are bonded in three dimensions, it lay typically 13% above single crystals' measured values and 50% above polycrystals', and one in ten was off by a factor of 2. None of those was a metal or a magnet, or held hydrogen."}, "notes": ["The crystal is taken as perfectly ordered, and any mixing of its elements on one kind of site, as in a solid solution, would usually lower the conductivity, and greatly if their masses differ widely.", "The conductivity is a mean over directions, for the perfect lattice as it is at 0 K, whether or not that survives to this temperature.", "The force constants were fitted to the forces in 52 randomly displaced supercells, with Born charges found by perturbation theory with PBEsol+U, on the crystal as relaxed in that, with a U of 3.32 eV on Co.", "The forces are those of the antiferromagnetic state that was calculated, at 0 K. Heat that the spins carry is left out, and so is their scattering of phonons. That scattering would lower the lattice's part, above all where the spins are disordered. In our test at 300 K, MnF₂, MnO and MnTe, and NiO and Fe₂O₃ with a U, came out at 0.7 to 1.4 times their measured conductivities, but Cr₂O₃ at 3.4 times.", "The strongest bonds set the cubic forces' share, which says little of a loosely held atom.", "The carriers' medians are weighted by the heat that each mode carries, and that of the free path needn't be the product of the other two. These medians follow whichever modes still carry the heat, so more scattering can raise them.", "Branches are counted from the lowest at each wavevector.", "The phonons' mesh has 1,331 wavevectors, and a listed mode's share of the heat is that of all its equivalent wavevectors together. The modes nearest Γ also stand for the longer waves that the mesh misses, so their shares, and those of the lowest frequencies, depend on the mesh.", "Tunnelling between branches is in the conductivity, and is left out of the shares of the heat and of the medians.", "The grains' walls are taken to scatter every phonon. The values by axis within one grain have the bulk crystal's tunnelling.", "The heat capacity and the diffusivity too are the vibrations' alone.", "Wavevectors q are in the reciprocal axes of the conventional cell.", "The remaining notes are on the crystal's structure and ground state.", "In our tests on oxides, the gap in r²SCAN with a U missed measured ones by 0.5 eV on average, and was about as often too wide as too narrow.", "r²SCAN+U can choose the wrong magnetic order, or give one to a crystal that really has none."], "structure": {"cell": {"a": 4.789, "c": 4.503}, "sites": [["Co", "1a", 0, 0, 0], ["As", "2d", "1/3", "2/3", 0.5], ["O", "6k", 0.3638, 0, 0.276]], "relaxed_in": "r²SCAN+U (U = 2.3 eV on Co)", "starting_structure": "a calculated one from the Materials Project"}, "values": {"conductivity_W_per_m_K": 20, "conductivity_by_axis_W_per_m_K": {"a": 24, "b": 24, "c": 12}, "isotopically_pure_conductivity_W_per_m_K": 20, "conductivity_in_100_nm_grains_W_per_m_K": 12, "conductivity_by_axis_within_one_100_nm_grain_W_per_m_K": {"a": 15, "b": 15, "c": 7.1}, "frequency_below_which_heat_is_carried_in_100_nm_grains_cm-1": {"50%": 128, "90%": 379}, "percent_of_heat_by_the_lowest_three_branches_in_100_nm_grains": 68, "lattice_thermal_diffusivity_mm2_per_s": 7.0, "isochoric_heat_capacity_MJ_per_m3_K": 2.85, "heat_carriers": {"median_free_path_nm": 49, "median_speed_km_per_s": 3.9, "median_lifetime_ps": 12, "percent_of_heat_capacity_that_carries_half_the_heat": 1.6}, "frequency_below_which_heat_is_carried_cm-1": {"50%": 105, "90%": 284}, "percent_of_heat_by_frequency_cm-1": {"0 to 50": 11, "50 to 100": 36, "100 to 150": 27, "150 to 200": 7, "200 to 250": 6, "250 to 300": 4, "300 to 350": 2, "350 to 400": 2, "over 400": 5}, "percent_of_heat_by_branch": {"1": 19, "2": 31, "3": 30, "4": 1, "5": 1, "6": 1, "7 to 27": 18}, "modes_that_carry_the_most_heat": [{"branch": 3, "at": "q = (1/11, 0, 0)", "equivalent_wavevectors": 6, "frequency_cm-1": 60, "speed_km_per_s": 8.1, "lifetime_ps": 59, "percent_of_heat": 7.3}, {"branch": 3, "at": "q = (1/11, 0, 1/11)", "equivalent_wavevectors": 12, "frequency_cm-1": 68, "speed_km_per_s": 7.3, "lifetime_ps": 28, "percent_of_heat": 4.8}, {"branch": 2, "at": "q = (1/11, 0, 1/11)", "equivalent_wavevectors": 12, "frequency_cm-1": 41, "speed_km_per_s": 4.1, "lifetime_ps": 68, "percent_of_heat": 3.7}, {"branch": 3, "at": "q = (0, 0, 1/11)", "equivalent_wavevectors": 2, "frequency_cm-1": 41, "speed_km_per_s": 5.9, "lifetime_ps": 110, "percent_of_heat": 2.4}, {"branch": 2, "at": "q = (1/11, 0, 0)", "equivalent_wavevectors": 6, "frequency_cm-1": 32, "speed_km_per_s": 4.3, "lifetime_ps": 64, "percent_of_heat": 2.3}, {"branch": 3, "at": "q = (1/11, 1/11, 0)", "equivalent_wavevectors": 6, "frequency_cm-1": 103, "speed_km_per_s": 7.8, "lifetime_ps": 20, "percent_of_heat": 1.7}, {"branch": 2, "at": "q = (1/11, 0, 2/11)", "equivalent_wavevectors": 12, "frequency_cm-1": 62, "speed_km_per_s": 4.0, "lifetime_ps": 41, "percent_of_heat": 1.7}, {"branch": 3, "at": "q = (2/11, 0, 1/11)", "equivalent_wavevectors": 12, "frequency_cm-1": 122, "speed_km_per_s": 7.3, "lifetime_ps": 12, "percent_of_heat": 1.5}], "heat_capacity_weighted_anharmonic_linewidth_percent_of_frequency": 0.87, "cubic_forces_at_classical_thermal_displacements_percent_of_harmonic": 10, "four_phonon_percent_of_heat_carrying_phonons_scattering": 4, "tunnelling_percent_of_conductivity": 1}, "ground_state": {"method": "r²SCAN+U", "program": "dft", "energy_above_hull_meV_per_atom": 0, "magnetic_order": "antiferromagnetic"}, "notes_on_the_results": {"notes": ["The conductivity would be 5% higher without four-phonon scattering, and 1% higher in the relaxation-time approximation.", "Our own correction for the longest sound waves, which phono3py's mesh samples poorly, gives 10% of the conductivity.", "By the fitted force constants, the lowest optical mode at Γ is 179 cm⁻¹, moving the atoms mostly along c, with 76% of its kinetic energy on Co and 18% on O; and the lowest mode of the waves that double the cell, at A, is 91 cm⁻¹, moving the atoms mostly perpendicular to c, with 64% of its kinetic energy on As and 36% on O.", "A separate calculation of its harmonic spectrum, by frozen waves, found no imaginary mode at its own wavevectors."]}, "run_times": {"this_property": ["Drawing of randomly displaced supercells: 2 s on 4 vCPUs (AMD EPYC).", "r²SCAN+U single point, 56 runs (spin-polarised): from 18 s (54 atoms, 6 k-points) to 75 s (90 atoms, 6 k-points) on 16 vCPUs (AMD EPYC), summing to 36 min.", "PBEsol+U single point, 5 runs (18 atoms, spin-polarised): from 7 s (48 k-points, light settings) to 19 s (320 k-points) on 4 vCPUs (AMD EPYC), summing to 55 s.", "PBEsol+U search for the lowest filling of the orbitals, 2 runs (18 atoms, 18 k-points, spin-polarised, light settings): 4 to 13 s each on 4 vCPUs (AMD EPYC).", "PBEsol+U relaxation (18 atoms, 75 k-points, spin-polarised, 6 steps): 18 s on 4 vCPUs (AMD EPYC).", "PBEsol+U single point with band energies, 2 runs (18 atoms, 320 k-points, spin-polarised): 9 s (bands at 21 k-points) and 11 s (bands at 68 k-points) on 16 vCPUs (AMD EPYC).", "PBEsol+U DFPT permittivity and Born charges with their ground state (18 atoms, 108 k-points, 144-point k-mesh for the field's response in a reduced basis, spin-polarised): 2.2 min on 16 vCPUs (AMD EPYC).", "phono3py and FourPhonon, phonon Boltzmann transport with three-phonon scattering and randomly sampled four-phonon processes, after a fit of force constants to given forces (9 atoms, 1,331 three-phonon q-points): 4.9 min on 16 vCPUs (AMD EPYC).", "Together these used 12 vCPU-hours."]}}